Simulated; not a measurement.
{"material": "amorphous Si₃₆N₂₈C₂₀H₁₆ at 2.019 g/cm³", "nominal_atomic_percent": {"C": 20.0, "H": 16.0, "N": 28.0, "Si": 36.0}, "how_its_cells_were_made": "Learned potentials (NEPs) cooled 6 melts of about 114 atoms (starting temperature 3300 to 3800 K) at 7.2 to 30 K/ps, at the stated density. Of several coolings of each, the amorphous one of lowest energy was annealed by the learned potential PET-MAD. The amorphous ones were 6 from the NEP fitted to PBEsol. VASP, in r²SCAN+rVV10 without spin, then relaxed each glass's atoms at 0 K. Springs hindered gas molecules from forming while it was hot. The density is an input. So fast a quench leaves far more dangling bonds than a real film has, and the composition may really crystallise or unmix.", "cell": "Number 1 of 6. One cell's values scatter about the glass's.", "atoms_in_the_cell": {"C": 23, "H": 18, "N": 32, "Si": 41}, "structure": {"method": "A learned potential's quench, last relaxed in r²SCAN+rVV10 by our DFT code.", "cubic_cell_side_angstrom": 11.592, "positions_angstrom": {"C": [[3.17, 4.39, 10.6], [0.81, 4.07, 11.57], [1.91, 7.05, 11.38], [9.18, 6.2, 2.24], [9.48, 0.37, 2.66], [0.23, 2.09, 4.14], [0.12, 1.46, 1.15], [11.58, 4.33, 2.54], [5.6, 6.6, 7.24], [11.38, 8.48, 3.95], [2.64, 6.89, 8.62], [7.57, 6.88, 9.72], [2.51, 1.61, 6.37], [9.31, 3.1, 0.83], [4.57, 1.7, 8.69], [2.56, 2.13, 1.53], [3.63, 9.41, 10.25], [8.71, 2.48, 6.71], [6.21, 4.36, 0.05], [1.82, 4.31, 4.91], [0.45, 7.04, 3.7], [0.81, 7.64, 0.31], [4.97, 4.05, 5.5]], "H": [[7.09, 2.08, 10.01], [2.71, 9.95, 9.99], [5.09, 4.15, 4.42], [6.32, 8.12, 1.62], [6.47, 3.31, 0.22], [4.46, 0.64, 8.94], [4.39, 9.66, 9.51], [5.36, 1.79, 7.94], [2.08, 0.61, 6.48], [5.13, 2.99, 5.75], [4.88, 2.23, 9.59], [3.84, 8.69, 6.87], [2.54, 9.32, 1.59], [6.91, 11.0, 3.35], [7.18, 1.86, 2.13], [3.41, 1.51, 5.76], [6.2, 7.5, 7.05], [3.99, 9.76, 11.22]], "N": [[9.4, 7.33, 5.19], [2.39, 5.8, 2.09], [9.86, 5.46, 10.92], [9.57, 8.12, 11.53], [10.6, 3.05, 9.78], [7.08, 5.3, 0.32], [2.02, 8.93, 2.37], [10.13, 4.63, 5.07], [0.05, 2.65, 7.02], [4.79, 6.77, 10.92], [6.99, 8.01, 0.86], [1.74, 2.2, 9.32], [9.02, 2.94, 3.72], [11.02, 9.87, 9.92], [9.21, 10.35, 8.18], [7.98, 2.45, 9.69], [10.39, 0.29, 5.77], [8.66, 9.06, 2.66], [3.06, 6.36, 5.81], [2.68, 3.31, 1.98], [0.63, 5.19, 9.04], [10.58, 7.4, 8.92], [8.9, 10.0, 4.92], [3.01, 4.1, 7.65], [0.41, 6.76, 6.53], [9.65, 0.49, 11.02], [10.72, 0.86, 8.45], [0.69, 11.29, 3.45], [11.24, 10.11, 1.19], [10.86, 9.2, 6.81], [7.63, 5.02, 5.17], [6.94, 4.42, 7.81]], "Si": [[0.53, 6.71, 8.28], [8.68, 3.6, 5.3], [1.54, 7.29, 2.17], [1.11, 1.21, 2.62], [8.64, 2.04, 2.33], [8.63, 7.92, 1.4], [10.85, 0.52, 4.12], [6.53, 7.0, 11.18], [10.99, 6.03, 2.5], [9.38, 2.22, 10.72], [11.02, 7.9, 5.75], [0.12, 2.24, 8.72], [3.3, 4.64, 5.99], [6.31, 5.08, 6.29], [2.19, 5.26, 0.4], [8.35, 10.65, 3.35], [2.08, 2.8, 10.99], [3.31, 7.58, 10.25], [2.4, 5.05, 8.97], [4.88, 5.03, 10.51], [7.94, 3.12, 8.11], [2.96, 2.37, 8.03], [8.87, 4.94, 0.72], [11.25, 3.18, 1.11], [11.09, 9.0, 11.48], [10.4, 9.08, 8.48], [0.53, 9.76, 2.75], [6.43, 5.8, 8.77], [10.68, 3.52, 3.87], [3.78, 7.23, 7.13], [9.7, 10.43, 6.42], [1.82, 4.39, 3.03], [11.23, 4.56, 10.3], [9.01, 5.85, 4.51], [1.41, 6.14, 5.26], [9.35, 6.96, 10.18], [10.06, 11.28, 9.49], [10.51, 0.13, 1.02], [9.5, 8.62, 4.07], [10.27, 1.55, 6.91], [1.13, 2.67, 5.65]]}}, "density": {"method": "It's an input.", "g_per_cm3": 2.02}, "pressure": {"method": "The static pressure at that density, in r²SCAN+rVV10 by our DFT code.", "known_error": "It was within 1.5 GPa of VASP's in 19 films. It depends on the quench, and isn't a prediction of a deposited film's stress.", "gpa": -2.1}, "thermal_conductivity": {"method": "Calculated by the harmonic theory of Allen and Feldman, in r²SCAN+rVV10 without spin, by our plane-wave PAW DFT code. That relaxed the cell's atoms again at its volume, to 0.003 eV/Å, and found its force constants by perturbation theory, at 500 eV and the k-point (¼, ¼, ¼). They were interpolated to 4×4×4 wavevectors, with the long-ranged forces of the Born charges. A mode's diffusivity sums its couplings to the others by the heat flux, and we gave that sum's delta function a Gaussian's standard deviation of 1.8 meV, which is four spacings of the lower half of the modes. The modes have Bose–Einstein statistics, and the structure is frozen at every temperature. Anharmonicity, the long free paths of sound waves, any electrons' heat and a film's interfaces are left out.", "known_error": "It failed its check, and can read far too low. For 17 films of silicon nitride, silicon and carbon at room temperature, it gave a median 0.7 of the measured value, and 0.4 to 1.0 for eight in ten. It told them apart no better than one constant does. Hydrogenated silicon came out at a third of the measured value, and a bulk diamond-like carbon at under a tenth. Three carbon films read 0.8 to 1.5 at room temperature, and 0.4 to 0.9 at 100 K.", "cautions": ["Some of these results are doubtful; see the notes after them."], "at_300_k_w_per_m_k": 0.761, "along_x_y_and_z_at_300_k_w_per_m_k": [0.57, 0.783, 0.931], "by_temperature_w_per_m_k": {"100 K": 0.313, "150 K": 0.477, "200 K": 0.601, "250 K": 0.692, "300 K": 0.761, "400 K": 0.854, "500 K": 0.909, "600 K": 0.944}, "notes_on_the_results": {"cautions": ["In this cell, halving or doubling the Gaussian changes the value at 100 K by 13%."]}}, "dielectric_response": {"method": "Perturbation theory in r²SCAN+rVV10 by our DFT code, on a shifted 2×2×2 mesh, with the ions' part from the harmonic modes at Γ. One soft mode can dominate that part in a cell.", "known_error": "These weren't checked against measurements, and defect levels in a quenched cell's gap can inflate them. In 16 cells the electronic constant was a median 7% above that of a method in VASP, and the static one 11%.", "electronic_dielectric_constant": 3.84, "static_dielectric_constant": 6.35, "mean_born_charges_e": {"C": -1.58, "H": -0.01, "N": -2.29, "Si": 2.68}}, "notes_on_the_results": {"remarks": ["The cells that count have small voids, as 3% of their volume lies over 2.5 Å from any atom."]}, "run_times": ["r²SCAN+rVV10 relaxation, perturbation theory with a field and Allen–Feldman sums in our DFT code (114 atoms): 831 s on 16 vCPUs (AMD EPYC)."]}